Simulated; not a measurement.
{"formula": "Hf2NiRu", "space_group": "P4/mmm", "property": "optical response and colour of a metal", "method": {"name": "r²SCAN", "program": "dft", "known_error": "In our tests on 21 metals, its reflectance near 633 nm missed the measured one by 4 percentage points in the median, but by 19 to 28 in copper, TiN and AuAl₂, and in an earlier test by 38 in VN."}, "notes": ["The spectrum is that of independent particles, without local fields or spin–orbit coupling. The free electrons' damping isn't calculated, but taken as 0.1 eV. The transitions between bands are smeared by 0.1 eV, and their lifetimes, which would smooth peaks and dips, are left out.", "A reflectance is a flat surface's at normal incidence, and the colour is that of its mirror reflection in daylight. They and ε are means over polarisations. The film is free-standing and has that mean ε, and the sunlight is AM1.5G. The sphere is far smaller than the wavelength, and a value for a range is a mean over photon energy. The dip is the lowest clear local minimum from 390 to 750 nm, and its place is only rough.", "These are the figures of the magnetic order that is given, and can change much with that order. The plasma energy and colour can be far off if the moments are false.", "The lowest plasmon is taken as the first energy at which ε₁ rises through zero with an ε₂ under 2, or under 5 if that zero is sharp. The strongest peak of energy loss can lie far higher. Over 8 eV ε₁ often grazes zero, so the plasmon can be many eV wide, and another zero could have counted. Its energy hasn't been tested against measurement."], "caution": "The crystal's structure or ground state is in some doubt; see the notes after the results.", "values": {"unscreened_plasma_energy_of_free_electrons_eV": 3.53, "least_unscreened_plasma_energy_over_polarisations_eV": 3.21, "polarisation_of_plasmon_and_onset": "along c", "lowest_plasmon_eV": 12.83, "interband_onset_eV": null, "reflectance_percent": {"450 nm": 42, "550 nm": 46, "633 nm": 48, "650 nm": 48}, "permittivity_at_633_nm": {"ε1": 3.6, "ε2": 17}, "dip_in_reflectance": {"wavelength_nm": 420, "reflectance_percent": 41}, "interband_ε2": {"0.5 eV": 86, "0.75 eV": 45, "1 eV": 26, "1.25 eV": 21, "1.5 eV": 20, "2 eV": 16, "3 eV": 13, "5 eV": 15}, "colour_CIELAB": {"L*": 74, "a*": -1, "b*": 4, "C*": 4}, "sunlight_absorbed_by_an_opaque_piece_percent": 46, "daylight_through_a_10_nm_film_percent": 28, "width_of_hyperbolic_range_eV": 0.0, "absorption_of_a_small_sphere_in_water_um2_per_um3": {"400 to 700 nm": 13, "700 to 1350 nm": 6.6}, "mean_interband_ε2_from_800_to_2500_nm": 35}, "structure": {"cell": {"a": 3.208, "c": 6.376}, "sites": [["Hf", "2g", 0, 0, 0.2453], ["Ni", "1c", 0.5, 0.5, 0], ["Ru", "1d", 0.5, 0.5, 0.5]], "relaxed_in": "r²SCAN", "starting_structure": "a calculated one from the Alexandria database"}, "ground_state": {"method": "r²SCAN", "program": "dft", "energy_above_hull_meV_per_atom": 84, "magnetic_order": "antiferromagnetic", "kind_of_order_is_decided_in_this_method": false}, "notes_on_the_results": {"notes": ["The free electrons' plasma energy is 3.53 eV (3.2 across c and 4.1 along c). The plasmon is given for light polarised along c, where the crystal conducts best. That polarisation's ε₁ first rises through zero at 1.63 eV, but with an ε₂ of 13 that is too damped to count as a plasmon. The lowest zero that is sharp, or has little loss, is the plasmon at 12.83 eV.", "Up to 8 eV, the mean ε₂ of the transitions between bands has a local peak of 16 at 3.6 eV. For light polarised along c, the ε₂ of the transitions between bands is already over 1 at 0.3 eV, the lowest energy that is looked at, so no onset is given. A clear window, in which it stays under 1 just above the plasmon, is looked for only where the plasmon lies under 5 eV.", "At 633 nm, depending on the polarisation, it reflects 47% across c and 51% along c, a contrast of 4 points.", "The absorption of a small sphere of it in water has no strong, clear peak between 0.5 and 5 eV, but rises to 35 μm² per μm³ by 5 eV. The sphere's plasmon needs ε₁ near −3.5 and a small ε₂.", "From 1.19 eV to 1.62 eV, ε₁ is negative for one polarisation and positive for another, and that is the widest of several such stretches. But to count as hyperbolic it has to be larger in size than ε₂ in both, and no such range is 0.05 eV wide. Within that stretch it comes nearest at 1.39 eV, where ε is 2.3 + 23i across c and −4.1 + 18i along c.", "The remaining notes are on the crystal's structure and ground state.", "The magnetic order is undecided, since the lowest states are too close to rank with confidence. Only some starts reach its moments, and DFT often gives such a metal moments that the real one lacks, so this one's may not be real."]}, "run_times": {"this_property": ["r²SCAN single point with independent-particle optics (8 atoms, 1,728 k-points, 168 bands, k·p interpolation between the k-points, spin-polarised): 3.0 min on 16 vCPUs (AMD EPYC)."]}}